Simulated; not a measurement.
{"material": "amorphous SiO₂/largely crystalline HfO₂ with an oxide layer of 50% Al and 50% Ge", "family": "dipole layers between amorphous silica and largely crystalline hafnia", "design": {"dopant": "Ge", "codopant": "Al", "share": 50}, "added_cations_1e14_per_cm2": {"Al": 3.63, "Ge": 3.63}, "method": "Learned potentials made this structure. NEP89 quenched the two films, and PET-MAD relaxed them, and then, with every mass set to 25 u, melted the middle of the stack at 5000 K, held it at 3200 K for 4.5 ps, cooled it to 1400 K in 9 ps and then to 100 K, and relaxed it. r²SCAN at 500 eV (PAW, Γ point, dipole correction) then relaxed it for up to 12 steps, towards 0.12 eV/Å. Atoms tagged 0 stayed where the potentials put them, and those tagged 2 moved as one body. The undoped stacks' and crystalline oxides' values were calculated beforehand in the DFT code, with the same PAW files. A threshold shift is the vacuum step of a blank, which is the same stack with a layer of HfO₂, less this stack's.", "check_against_measurements": "This method missed its check: for six elements, differences between mean shifts were 0.32 V off, where 0.25 was allowed and predicting no change gives 0.44. That supports a large change's direction, and not its size. The other quantities are unchecked. Measured with Al alone, in other stacks: +40 mV for each 10¹⁴/cm² (Suarez-Segovia et al., IEEE Electron Device Letters), and +0.12 V for 0.56 nm of its oxide (Zheng et al., IEEE Transactions on Electron Devices, 2022). No measured shift was compared for Ge.", "limits": "There is no silicon channel, gate metal or fixed charge, and the layer was put at the interface by hand. The potentials have no explicit long-range electrostatics. PET-MAD's energies favour large dipoles more than r²SCAN's do, so it probably exaggerates differences between layers. The slab's free faces can set its gap. The melt's height is fixed by an assumed volume for each oxide, which the added thickness mostly repeats.", "note": "This is one small glass. Its step scatters from glass to glass by 0.6 to 1.2 V, depending on the layer, so only the mean of many is a prediction. A state's shares are as the DFT code divides it among the atoms, and another division would give other shares.", "zero_of_the_shifts": "The blank only adds HfO₂ to HfO₂, which should shift nothing, yet its vacuum step lies 0.26 ± 0.05 V from that of the stack with no layer, for an unknown cause. So the zero of these shifts is unsure by about that much, and those from the blank were mostly more negative than the measured ones.", "threshold_shift_of_all_cells_V": {"mean": 0.237, "standard_error": 0.084, "cells": 124, "mean_from_the_stack_with_no_layer": 0.502}, "r2SCAN": {"vacuum_step_hafnia_less_silica_eV": -0.67, "slab_gap_eV": 3.642, "highest_filled_state_shares": {"Si": 0.02, "O": 0.95, "Hf": 0.02, "Ge": 0.01, "Al": 0.01}, "lowest_empty_state_shares": {"Si": 0.01, "O": 0.48, "Hf": 0.26, "Ge": 0.24, "Al": 0.01}, "threshold_shift_V": 0.274, "largest_force_left_eV_per_angstrom": 0.046, "dopants": {"Al": {"effective_coordination_number": 4.29, "oxygen_bond_angstrom": 1.797, "share_of_its_oxygens_on_Si": 0.29, "share_of_its_oxygens_on_Hf": 0.71}, "Ge": {"effective_coordination_number": 4.38, "oxygen_bond_angstrom": 1.806, "share_of_its_oxygens_on_Si": 0.29, "share_of_its_oxygens_on_Hf": 0.65}}, "Si_O_Si_bridges": 42, "oxygens_on_one_Si": 12, "O_O_bonds": 0}, "structure_from_the_learned_potentials": {"cell_angstrom": [10.5, 10.5, 30.0], "elements": "Si O O Si Si Si Si O O Si Si O Si O O O O O O Si O O Si O O O O Si O Si O Si O O O O O O Si O O O Si O Si O Si Si O Si O Si Si O O Si O O O O O O O Si O Si O O O O O O O O O O Hf O O O O O O Hf Hf O Hf Hf Hf Hf O Hf O O Hf Hf Hf O O O O O O Hf Hf O O O O O O O Hf O O Hf O O O O O Hf O Hf O O O O O O O Hf O Hf O Hf Hf O O O Hf O Hf Hf Ge O O Ge O O O O O O Al Al O O Al O Ge O Ge O Al O", "tags": "1110011111001010100011011001101010001010101110000111001010011011011101011112112112111111121112112111212211211121221112212111221212211211211122111111111111111111111111", "positions_angstrom": [[0.8, 8.634, 13.463], [4.346, 4.84, 10.664], [9.909, 8.035, 14.072], [3.596, 3.694, 6.756], [5.059, 10.08, 8.576], [8.914, 6.814, 13.614], [10.235, 4.239, 13.04], [6.424, 7.778, 12.102], [10.194, 0.046, 9.892], [3.326, 6.748, 14.161], [6.963, 6.134, 8.343], [6.933, 4.547, 8.634], [9.822, 9.792, 11.265], [4.485, 0.013, 5.366], [4.764, 7.434, 14.491], [4.47, 0.942, 7.88], [2.128, 7.781, 13.781], [0.477, 1.61, 8.023], [4.698, 9.013, 7.428], [1.615, 8.083, 7.215], [3.858, 7.6, 11.382], [10.25, 5.876, 9.464], [4.222, 6.594, 6.709], [0.16, 4.408, 11.536], [7.058, 1.285, 12.559], [10.227, 4.294, 7.365], [6.672, 10.283, 8.742], [4.161, 9.186, 11.487], [0.887, 3.544, 13.928], [5.058, 1.201, 6.363], [7.794, 3.474, 11.037], [3.952, 9.093, 5.964], [0.515, 8.808, 11.871], [4.401, 7.62, 5.428], [2.312, 8.982, 6.006], [0.42, 6.954, 7.142], [3.406, 5.66, 12.962], [8.428, 6.353, 7.641], [4.269, 3.396, 9.853], [5.656, 6.439, 7.451], [10.453, 10.059, 16.624], [4.059, 3.789, 8.304], [3.007, 1.355, 11.762], [3.238, 2.296, 10.443], [7.157, 3.226, 9.559], [4.502, 2.638, 5.912], [7.608, 0.792, 7.844], [0.862, 3.185, 7.84], [8.03, 2.126, 8.715], [7.676, 7.577, 11.11], [1.081, 10.038, 14.306], [0.86, 4.986, 10.225], [9.959, 5.845, 7.881], [2.048, 3.235, 6.74], [8.493, 8.947, 10.871], [10.395, 0.1, 8.277], [7.054, 6.967, 9.745], [1.39, 3.783, 9.267], [3.802, 5.15, 6.108], [4.734, 9.574, 10.036], [2.916, 10.218, 11.554], [8.996, 0.065, 7.414], [9.826, 5.512, 13.9], [3.475, 6.016, 11.377], [0.916, 9.347, 8.016], [7.522, 2.817, 12.52], [5.697, 2.641, 9.914], [8.696, 6.662, 11.999], [6.688, 1.162, 6.528], [2.037, 5.971, 10.662], [2.917, 7.122, 7.624], [2.049, 10.331, 17.996], [3.375, 0.156, 20.369], [9.066, 1.592, 15.384], [9.341, 2.867, 19.886], [6.703, 0.229, 24.634], [8.114, 10.312, 16.293], [2.836, 5.924, 15.489], [8.633, 6.006, 22.994], [6.686, 4.005, 19.042], [5.886, 3.647, 16.647], [9.897, 3.965, 22.253], [7.301, 6.659, 18.843], [10.268, 0.087, 18.637], [0.02, 3.972, 18.511], [8.605, 3.427, 17.65], [2.47, 1.587, 19.115], [5.49, 6.898, 19.741], [0.146, 2.35, 21.406], [5.231, 5.806, 23.504], [9.114, 7.469, 20.885], [5.592, 2.162, 21.625], [3.909, 3.488, 14.83], [3.544, 9.397, 23.462], [6.953, 10.075, 19.427], [10.307, 5.894, 21.72], [7.57, 7.584, 22.288], [4.084, 2.687, 20.154], [0.684, 1.95, 18.122], [6.538, 1.557, 19.79], [6.616, 4.807, 24.478], [8.432, 8.96, 17.821], [0.336, 7.507, 22.758], [5.463, 9.848, 23.444], [2.817, 8.715, 19.242], [1.59, 1.665, 15.48], [7.377, 2.672, 22.545], [6.05, 6.207, 21.662], [4.108, 5.236, 19.877], [1.526, 3.39, 19.967], [1.955, 2.469, 22.379], [3.244, 7.77, 20.972], [2.708, 0.541, 22.207], [6.029, 7.876, 23.614], [2.511, 7.262, 18.003], [9.294, 7.303, 18.817], [4.806, 8.627, 18.915], [6.349, 0.261, 21.827], [4.589, 4.093, 22.481], [6.657, 8.467, 20.638], [3.477, 6.537, 24.006], [3.013, 4.241, 21.27], [5.603, 1.383, 15.078], [0.231, 1.409, 13.684], [8.512, 9.263, 22.906], [9.856, 0.797, 22.349], [7.515, 6.989, 14.406], [8.868, 2.393, 24.584], [6.985, 9.542, 14.753], [1.804, 5.632, 21.972], [4.424, 1.283, 23.031], [7.296, 5.146, 17.329], [9.27, 5.868, 17.489], [8.145, 0.922, 23.465], [8.377, 0.957, 18.059], [10.135, 9.303, 21.616], [8.27, 4.048, 23.679], [6.199, 10.449, 17.288], [0.232, 3.927, 16.429], [3.464, 10.128, 15.855], [2.427, 7.664, 22.762], [1.422, 9.596, 22.51], [4.751, 3.789, 18.39], [2.186, 3.668, 15.531], [6.242, 8.178, 13.825], [5.06, 9.589, 12.855], [9.608, 0.304, 12.507], [4.768, 0.636, 16.492], [2.841, 4.297, 17.485], [0.931, 0.71, 20.347], [7.996, 4.478, 15.477], [0.423, 8.716, 19.488], [4.034, 1.802, 17.656], [6.516, 3.61, 13.485], [5.584, 0.75, 13.317], [7.826, 2.505, 18.983], [1.53, 1.675, 12.303], [4.218, 1.644, 12.753], [5.609, 3.249, 14.927], [5.114, 5.87, 17.675], [9.142, 3.284, 15.924], [8.835, 10.163, 20.162], [1.679, 0.006, 16.106], [9.13, 3.0, 13.121], [3.367, 6.032, 17.185], [10.462, 5.655, 19.701]]}, "structure_after_r2SCAN": {"cell_angstrom": [10.5, 10.5, 30.0], "elements": "Si O O Si Si Si Si O O Si Si O Si O O O O O O Si O O Si O O O O Si O Si O Si O O O O O O Si O O O Si O Si O Si Si O Si O Si Si O O Si O O O O O O O Si O Si O O O O O O O O O O Hf O O O O O O Hf Hf O Hf Hf Hf Hf O Hf O O Hf Hf Hf O O O O O O Hf Hf O O O O O O O Hf O O Hf O O O O O Hf O Hf O O O O O O O Hf O Hf O Hf Hf O O O Hf O Hf Hf Ge O O Ge O O O O O O Al Al O O Al O Ge O Ge O Al O", "tags": "1110011111001010100011011001101010001010101110000111001010011011011101011112112112111111121112112111212211211121221112212111221212211211211122111111111111111111111111", "positions_angstrom": [[0.662, 8.559, 13.398], [4.231, 4.756, 10.653], [9.837, 7.912, 14.074], [3.596, 3.694, 6.756], [5.059, 10.08, 8.576], [8.747, 6.796, 13.606], [9.927, 4.172, 12.943], [6.224, 7.61, 12.06], [10.1, -0.003, 9.866], [3.19, 6.722, 14.17], [6.963, 6.134, 8.343], [6.933, 4.547, 8.634], [9.653, 9.762, 11.222], [4.485, 0.013, 5.366], [4.598, 7.407, 14.623], [4.47, 0.942, 7.88], [2.033, 7.746, 13.647], [0.477, 1.61, 8.023], [4.698, 9.013, 7.428], [1.615, 8.083, 7.215], [3.653, 7.501, 11.134], [10.268, 5.891, 9.459], [4.222, 6.594, 6.709], [-0.233, 4.228, 11.397], [6.854, 1.167, 12.546], [10.227, 4.294, 7.365], [6.672, 10.283, 8.742], [3.968, 9.072, 11.356], [0.667, 3.511, 13.737], [5.058, 1.201, 6.363], [7.618, 3.411, 11.069], [3.952, 9.093, 5.964], [0.324, 8.764, 11.829], [4.401, 7.62, 5.428], [2.312, 8.982, 6.006], [0.42, 6.954, 7.142], [3.529, 5.686, 12.987], [8.428, 6.353, 7.641], [4.201, 3.322, 9.837], [5.656, 6.439, 7.451], [9.996, 10.029, 16.474], [4.059, 3.789, 8.304], [2.911, 1.224, 11.709], [3.183, 2.211, 10.426], [7.095, 3.202, 9.54], [4.502, 2.638, 5.912], [7.608, 0.792, 7.844], [0.862, 3.185, 7.84], [8.03, 2.126, 8.715], [7.522, 7.564, 11.109], [0.851, 9.98, 14.225], [0.718, 4.876, 10.274], [9.959, 5.845, 7.881], [2.048, 3.235, 6.74], [8.284, 8.964, 10.886], [10.395, 0.1, 8.277], [6.989, 6.968, 9.719], [1.39, 3.783, 9.267], [3.802, 5.15, 6.108], [4.723, 9.549, 10.023], [2.733, 10.116, 11.367], [8.996, 0.065, 7.414], [9.544, 5.415, 13.854], [3.384, 5.918, 11.396], [0.916, 9.347, 8.016], [7.236, 2.711, 12.508], [5.637, 2.582, 9.845], [8.568, 6.683, 11.989], [6.688, 1.162, 6.528], [1.837, 5.722, 11.016], [2.917, 7.122, 7.624], [1.555, 10.25, 17.888], [2.846, 0.07, 20.249], [8.554, 1.512, 15.31], [8.834, 2.809, 19.748], [6.172, 0.146, 24.509], [7.717, 10.3, 16.19], [2.54, 5.875, 15.406], [8.102, 5.923, 22.868], [6.21, 3.945, 18.93], [5.4, 3.607, 16.516], [9.366, 3.882, 22.127], [6.823, 6.608, 18.671], [9.783, -0.01, 18.514], [-0.498, 3.898, 18.356], [8.097, 3.338, 17.489], [1.963, 1.525, 18.995], [5.0, 6.806, 19.602], [-0.38, 2.272, 21.278], [4.7, 5.723, 23.378], [8.586, 7.388, 20.759], [5.058, 2.088, 21.508], [3.466, 3.329, 14.697], [3.013, 9.314, 23.336], [6.49, 10.013, 19.325], [9.775, 5.807, 21.603], [7.039, 7.501, 22.162], [3.569, 2.602, 20.042], [0.186, 1.874, 17.995], [6.039, 1.495, 19.66], [6.084, 4.724, 24.352], [8.065, 8.918, 17.719], [-0.196, 7.424, 22.632], [4.932, 9.765, 23.318], [2.279, 8.606, 19.135], [1.2, 1.615, 15.423], [6.846, 2.589, 22.419], [5.535, 6.118, 21.535], [3.593, 5.149, 19.754], [1.014, 3.316, 19.837], [1.424, 2.386, 22.253], [2.725, 7.676, 20.863], [2.176, 0.458, 22.081], [5.498, 7.793, 23.488], [1.929, 7.149, 17.902], [8.81, 7.203, 18.694], [4.228, 8.463, 18.761], [5.818, 0.178, 21.701], [4.058, 4.01, 22.355], [6.135, 8.386, 20.491], [2.946, 6.454, 23.88], [2.479, 4.167, 21.14], [5.268, 1.291, 15.091], [0.068, 1.386, 13.564], [7.981, 9.18, 22.78], [9.325, 0.714, 22.224], [7.374, 7.106, 14.406], [8.337, 2.31, 24.458], [6.573, 9.649, 14.509], [1.273, 5.549, 21.846], [3.893, 1.2, 22.905], [6.813, 5.076, 17.191], [8.826, 5.744, 17.394], [7.614, 0.838, 23.339], [7.886, 0.895, 17.947], [9.612, 9.214, 21.507], [7.738, 3.965, 23.553], [5.752, 10.269, 17.219], [-0.246, 3.816, 16.243], [3.051, 10.047, 15.799], [1.896, 7.582, 22.636], [0.891, 9.513, 22.384], [4.293, 3.696, 18.286], [1.789, 3.621, 15.447], [5.985, 8.11, 13.747], [4.781, 9.381, 12.778], [9.424, 0.31, 12.417], [4.354, 0.531, 16.44], [2.376, 4.218, 17.394], [0.422, 0.648, 20.218], [7.541, 4.478, 15.349], [-0.064, 8.641, 19.403], [3.589, 1.71, 17.565], [6.158, 3.483, 13.41], [5.471, 0.477, 13.379], [7.331, 2.443, 18.854], [1.43, 1.567, 12.254], [4.107, 1.39, 12.736], [5.166, 3.115, 14.8], [4.627, 5.786, 17.597], [8.643, 3.222, 15.753], [8.344, 10.114, 20.051], [1.266, -0.06, 16.026], [8.834, 2.947, 13.184], [2.885, 5.96, 17.145], [9.948, 5.555, 19.597]]}, "run_times": ["melt and quench of 2 cells with the learned potential PET-MAD, 64 runs (166 atoms): 2,075 to 5,449 s each on 4 vCPUs (AMD EPYC, Intel Xeon).", "r²SCAN relaxation, 128 runs (166 atoms): 101 to 726 s each on 16 vCPUs (AMD EPYC, Intel Xeon).", "HSE06 single point, 4 runs (166 atoms): 355 to 490 s each on 16 vCPUs (AMD EPYC)."]}